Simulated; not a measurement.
{"formula": "TaNi2Te2", "space_group": "Pnma", "property": "orbital make-up of the electronic states", "method": {"name": "r²SCAN+rVV10, with Löwdin's projections of the states", "program": "our DFT code", "known_error": "In our tests on 61 crystals, our DFT code and VASP agreed within 0.05 eV on a centre and 1 point on a share nine times in ten, but another choice of orbitals often changes a share by 10 to 60% of itself, and typically moves a centre by 0.1 eV, or by 0.3 for an early metal's d and 0.7 for a metal's p."}, "notes": ["Our DFT code projects the states on free atoms' orbitals, made orthogonal by Löwdin's method, and our own script averages over energy, so counts and shares are approximate.", "A shell's centre is the mean energy of the middle 80% of its filled states, over all its element's atoms, and its marks are the means around their 10% and 90% points. Its count includes its share of the bonds, so a formally empty shell has one too.", "Energies are from the Fermi level, and states are counted down to −12 eV, or −17 for Ta 5d, Te 5s and Te 5p. A shell may have gaps between its marks, so its centre is a mean and needn't be a level. Weight in a distant band can pull a mark far out, and the centre too.", "Densities of states are of both spins, and are converged to about 5%, except beside narrow peaks and in dips. Those at the Fermi level are averaged over about 0.1 eV, so beside a steep edge they take in its tail.", "The rest of the states lies in shells that aren't named, such as most elements' outer s, or in no orbital, as between the atoms. Most metals' empty p shells aren't projected on, so their neighbours' counts and shares take in part of that weight.", "These states are calculated without spin–orbit coupling, which would split Ta 5d and Te 5p."], "values": {"filled_shells": {"Ni 3d": {"electrons_per_atom": 8.8, "centre_eV": -2.39, "lower_mark_eV": -4.1, "upper_mark_eV": -1.0}, "Ta 5d": {"electrons_per_atom": 4.0, "centre_eV": -3.06, "lower_mark_eV": -6.2, "upper_mark_eV": -0.8}, "Te 5s": {"electrons_per_atom": 1.8, "centre_eV": -11.83, "lower_mark_eV": -13.3, "upper_mark_eV": -6.2}, "Te 5p": {"electrons_per_atom": 4.3, "centre_eV": -3.77, "lower_mark_eV": -6.3, "upper_mark_eV": -1.0}}, "states_at_the_fermi_level_per_eV_per_atom": 0.46, "mean_states_per_eV_per_atom_in_ranges_from_the_fermi_level": {"−1.5 to 0 eV": 0.87, "−0.3 to 0 eV": 0.5, "0 to 0.3 eV": 0.45, "0 to 1.5 eV": 0.49}, "shares_at_the_fermi_level_percent": {"Ni 3d": 43, "Ta 5d": 25, "Te 5p": 25, "Te 5s": 1, "the rest": 6}, "states_at_the_fermi_level_per_eV_per_atom_of_its_element": {"Ni 3d": 0.51, "Ta 5d": 0.59, "Te 5s": 0.007, "Te 5p": 0.29}}, "structure": {"cell": {"a": 6.403, "b": 3.565, "c": 17.32}, "sites": [["Ni", "4c", 0.0997, 0.25, 0.1851], ["Ni", "4c", 0.2098, 0.25, 0.3166], ["Ta", "4c", 0.0963, 0.25, 0.7239], ["Te", "4c", 0.0928, 0.25, 0.8917], ["Te", "4c", 0.4034, 0.25, 0.0938]], "relaxed_in": "r²SCAN+rVV10", "starting_structure": "a measured one from the Crystallography Open Database"}, "ground_state": {"method": "r²SCAN+rVV10", "program": "our DFT code", "energy_above_hull_meV_per_atom": 3, "magnetic_order": "none"}, "notes_on_the_results": {"notes": ["Within 1.5 eV of the Fermi level the density of states, per eV and atom and averaged over about 0.1 eV, is highest (1.38) at −1.30 eV. Within 1.5 eV of the Fermi level it is lowest (0.19) at +0.45 eV."]}, "run_times": {"this_property": ["Our DFT code, r²SCAN+rVV10 single point with density of states (20 atoms, 180 k-points, 720-point k-mesh for the density of states): 1.8 min on 16 vCPUs (AMD EPYC)."]}}